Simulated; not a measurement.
{"formula": "La5AlSn2", "space_group": "I4/mcm", "property": "relaxed structure and formation energy", "method": {"name": "r²SCAN", "program": "dft", "known_error": "On alloys and other crystals with few anions or none in our tests, it missed measured formation enthalpies by 0.05 eV per atom and volumes by 1.5% on average. Its competing phases and elements may have used any of our builds. Put on one zero, their energies agreed within 0.13 meV per atom in nine of ten, but about one magnetic run in fifty ended in another state."}, "notes": ["The values with spin–orbit coupling rest on a further run, with no atom moved and the spins started along c. All the others leave it out.", "The hull is built from a list of measured and predicted phases of these elements, in the same method. Most of those were relaxed by a learned potential and then loosely by DFT, which in a few left the potential's cell as it was.", "The states at the Fermi level are averaged over about 0.1 eV.", "A label such as La1 counts that element's sites, in the structure's order.", "The formation energy is relative to double hcp La, fcc Al and grey Sn.", "Our list of phases has no other structure of this formula, so none was compared.", "r²SCAN puts grey tin, the reference for Sn, about 0.1 eV per atom too far below white tin, the metal (against the real difference in Mehl et al., arXiv:2010.07168). So a metal's formation energy can be about 0.1 eV too high for each Sn atom, as our fit to measured intermetallics also finds, with a wide scatter. That changes its energy above the hull only where elemental Sn is a competing phase."], "caution": "Some of these results are doubtful; see the notes after them.", "structure": {"cell": {"a": 8.568, "c": 14.2}, "sites": [["La", "4c", 0, 0, 0], ["La", "16l", 0.1727, 0.6727, 0.1535], ["Al", "4a", 0, 0, 0.25], ["Sn", "8h", 0.373, 0.873, 0]], "relaxed_in": "r²SCAN", "before_relaxation": {"source": "a guess, made by putting other elements into a known structure and scaling its cell", "space_group": "I4/mcm", "cell": {"a": 8.275, "c": 14.887}, "sites": [["La", "4c", 0, 0, 0], ["La", "16l", 0.1708, 0.6708, 0.1407], ["Al", "4a", 0, 0, 0.25], ["Sn", "8h", 0.3723, 0.8723, 0]]}}, "values": {"formation_energy_eV_per_atom": -0.617, "energy_above_hull_meV_per_atom": 58, "cohesive_energy_eV_per_atom": 4.34, "band_gap_eV": 0.0, "states_at_fermi_level_per_eV_per_atom": 0.73, "unenhanced_sommerfeld_coefficient_mJ_per_K2_per_mol_of_atoms": 1.73, "density_g_per_cm3": 6.11, "volume_Å3_per_atom": 32.57, "magnetic_order": "ferromagnetic", "kind_of_order_is_decided_in_this_method": false, "net_moment_μB_per_formula_unit": 1.84, "formation_energy_with_spin_orbit_eV_per_atom": -0.619, "band_gap_with_spin_orbit_eV": 0.0, "states_at_fermi_level_with_spin_orbit_per_eV_per_atom": 0.74, "dimensions_of_bonding": 3, "is_polar": false, "nearest_neighbours_Å": {"Sn–Sn": 3.08, "La–Sn": 3.26, "La–Al": 3.45}, "neighbours": {"La1": "4 Sn at 3.38 Å, 2 Al at 3.55 Å and 8 La at 3.85 Å", "La2": "3 Sn (1 at 3.26 and 2 at 3.39 Å), 6 La (1 at 3.32 and 5 at 3.85 to 4.18 Å) and 2 Al at 3.45 Å", "Al": "10 La (8 at 3.45 and 2 at 3.55 Å)", "Sn": "1 Sn at 3.08 Å and 8 La (2 at 3.26, 2 at 3.38 and 4 at 3.39 Å)"}, "lowest_mixture_of_other_formulas": [{"formula": "La5Sn3", "space_group": "P6_3/mcm", "share_of_atoms": 0.667, "formation_energy_eV_per_atom": -0.832, "structure_is_from": "the Materials Project"}, {"formula": "La3Al", "space_group": "P6_3/mmc", "share_of_atoms": 0.167, "formation_energy_eV_per_atom": -0.259, "structure_is_from": "the Materials Project"}, {"formula": "LaAl", "space_group": "Cmcm", "share_of_atoms": 0.167, "formation_energy_eV_per_atom": -0.466, "structure_is_from": "the Materials Project"}], "energy_above_that_mixture_meV_per_atom": 58}, "notes_on_the_results": {"notes": ["DFT reaches this structure both by itself and after a learned potential has taken the relaxation's first steps. No distortion of lower symmetry was looked for, except any that an order of spins or orbitals brings, so the crystal may be unstable against one.", "The magnetic order is undecided, since the lowest states are too close to rank with confidence. DFT often gives a metal weak moments that the real one lacks, so this one's may not be real."]}, "run_times": {"relaxation_and_ground_state": ["The learned potential PET-MAD, first guess at the structure, which DFT may not use (16 atoms): 17 s on 4 vCPUs (AMD EPYC).", "r²SCAN single point, 7 runs (16 atoms): from 17 s (75 k-points, light settings) to 77 s (75 k-points, spin-polarised, light settings) on 4 vCPUs, summing to 5.7 min.", "r²SCAN single point, 27 runs: from 11 s (16 atoms, 200 k-points) to 3.5 min (16 atoms, 75 k-points, spin-polarised, light settings) on 16 vCPUs, summing to 28 min.", "r²SCAN relaxation, 3 runs (16 atoms): from 23 s (75 k-points, 6 steps) to 33 s (32 k-points, spin-polarised, 6 steps) on 16 vCPUs, summing to 81 s.", "r²SCAN single point with band energies (16 atoms, 200 k-points, bands at 61 k-points, spin-polarised): 70 s on 16 vCPUs (AMD EPYC).", "r²SCAN single point with density of states (16 atoms, 32 k-points, 256-point k-mesh for the density of states, spin-polarised): 24 s on 16 vCPUs (AMD EPYC).", "r²SCAN+SOC single point with density of states (16 atoms, 32 k-points, 256-point k-mesh for the density of states): 84 s on 16 vCPUs (AMD EPYC).", "Together these used 9.1 vCPU-hours."]}}